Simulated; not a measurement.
{"formula": "TlSbS2", "space_group": "P-1", "property": "relaxed structure and ground state", "method": {"name": "LAK", "program": "VASP 6.6.1", "in_general": "The crystal is relaxed with density functional theory in VASP, a plane-wave PAW code, using LAK, a meta-GGA functional, with spin. DFT starts from a learned potential's guess (PET-MAD or PET-OMat) where that lies near the starting structure, and from the starting structure too where the guess goes far. A few collinear magnetic orders are tried wherever a moment survives, and the relaxation keeps the starting symmetry unless such an order lowers it. All this is at 0 K, for perfectly ordered crystals, without zero-point energy, spin–orbit coupling, a Hubbard U or long-range dispersion forces. VASP gives the energies, forces and stresses, and our own optimiser moves the atoms and the cell, with the stress corrected for the finite cutoff.", "caveats": ["Spin–orbit coupling, which is left out, may narrow this gap. In our tests on 202 insulators with thallium, pooled over methods from PBE and r²SCAN to hybrids and G₀W₀, it took 0.15 eV off the gap in the median, and up to 1.0."]}, "structure": {"cell": {"a": 6.386, "b": 6.995, "c": 12.243, "alpha": 104.37, "beta": 96.01, "gamma": 108.22}, "sites": [["Tl", "2i", 0.0925, 0.3162, 0.1814], ["Tl", "2i", 0.3853, 0.7212, 0.5675], ["Sb", "2i", 0.1322, 0.1988, 0.6806], ["Sb", "2i", 0.4384, 0.7974, 0.0777], ["S", "2i", 0.0808, 0.1741, 0.3966], ["S", "2i", 0.1782, 0.2204, 0.8943], ["S", "2i", 0.473, 0.8178, 0.8655], ["S", "2i", 0.4821, 0.8006, 0.3192]], "relaxed_in": "LAK", "starting_structure": "a measured one from the Crystallography Open Database", "before_relaxation": {"space_group": "P-1", "cell": {"a": 6.123, "b": 6.293, "c": 11.838, "alpha": 101.34, "beta": 98.39, "gamma": 103.21}, "sites": [["Tl", "2i", 0.0616, 0.3084, 0.1619], ["Tl", "2i", 0.3944, 0.7154, 0.582], ["Sb", "2i", 0.0961, 0.2163, 0.6583], ["Sb", "2i", 0.4641, 0.7844, 0.093], ["S", "2i", 0.088, 0.18, 0.4044], ["S", "2i", 0.132, 0.221, 0.8806], ["S", "2i", 0.485, 0.811, 0.8603], ["S", "2i", 0.499, 0.778, 0.3231]]}}, "values": {"volume_Å3_per_atom": 30.83, "density_g_per_cm3": 5.26, "formation_energy_eV_per_atom": -0.478, "band_gap_eV": 1.9, "least_direct_gap_eV": 1.92, "magnetic_order": "none"}, "measured": ["Measured at an unlisted temperature: a = 6.123 Å, b = 6.293 Å, c = 11.838 Å, α = 101.34°, β = 98.39° and γ = 103.21° (Rey et al., Acta Crystallographica C, 1983; COD 9007704). The relaxed volume is 15.6% larger. In the measured cell, the relaxed fractional coordinates put the farthest atom 0.37 Å from its measured place. One Tl atom's nearest Tl in the measured crystal lies at 3.61 Å, and in the relaxed one those two lie 3.91 Å apart. Either the calculation or the measurement may be at fault, since published coordinates are often much less sure than the cell."], "notes_on_the_results": {"notes": ["Relaxed TlSbS₂: space group P-1, 16 atoms in the primitive cell, 30.83 Å³ per atom, 5.26 g/cm³", "Neighbours: Tl1 and Tl2 have 6 S at 3.04 to 3.65 Å. Sb1 has 3 S (1 at 2.42, 1 at 2.46 and 1 at 2.56 Å) [SbS₃ trigonal pyramid]. Sb2 has 4 S at 2.47 to 2.93 Å [SbS₄, all to one side, with angles of 82 to 171°]. S1 has 1 Sb at 2.42 Å and 4 Tl at 3.04 to 3.65 Å. S2 has 2 Sb at 2.48 and 2.56 Å (98° apart) and 2 Tl at 3.44 and 3.55 Å. S3 has 2 Sb at 2.47 and 2.67 Å (93° apart) and 3 Tl (1 at 3.26, 1 at 3.38 and 1 at 3.49 Å). S4 has 2 Sb at 2.46 and 2.93 Å and 3 Tl (1 at 3.08, 1 at 3.31 and 1 at 3.40 Å). The shortest Sb–Sb distance is 3.72 Å, Tl–Tl 3.91 Å and Tl–Sb 3.98 Å.", "DFT ends in this structure both from the starting structure and from a learned potential's guess.", "Formation energy: −0.478 eV per atom, from hcp Tl (space group P6_3/mmc), rhombohedral Sb (space group R-3m) and orthorhombic S₈ (space group Fddd).", "Magnetism: no moments survive from a start with parallel spins.", "Band gap (LAK): 1.90 eV, indirect, from the zone-boundary point k = (0.5, 0, 0) to a point near k = (0.45, −0.34, 0.29). The least direct gap is 1.92 eV, at the zone-boundary point k = (0.5, 0, 0). Spin–orbit coupling, which is left out, may narrow this gap. In our tests on 202 insulators with thallium, pooled over methods from PBE and r²SCAN to hybrids and G₀W₀, it took 0.15 eV off the gap in the median, and up to 1.0. Here k is in the reciprocal axes of the conventional cell."]}, "run_times": {"this_calculation": ["VASP, LAK single point, 2 runs (16 atoms, 18 k-points, spin-polarised, light settings): 4.3 to 6.0 min each on 16 vCPUs.", "The learned potential PET-OMat, finite-difference Hessian to precondition DFT's relaxation, 5 runs (16 atoms): 11 to 15 s each on 4 vCPUs (AMD EPYC), summing to 63 s.", "VASP, LAK relaxation, 5 runs (16 atoms): from 11 min (8 k-points, 6 steps) to 48 min (18 k-points, 16 steps) on 16 vCPUs, summing to 2.4 h.", "VASP, LAK single point with band energies (16 atoms, 24 k-points, bands at 168 k-points): 31 min on 16 vCPUs (AMD EPYC).", "Together these used 50 vCPU-hours."]}}